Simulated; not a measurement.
{"formula": "Y3ONS2", "space_group": "C2/m", "property": "large polarons", "method": {"name": "r²SCAN, by Fröhlich's model and Feynman's solution of it, from the band masses, the Born charges and the vibrations at Γ", "program": "dft", "known_error": "In our tests on six simple semiconductors and halides, the electrons' coupling lay within 20% of the value that follows from measurements in five (listed by Devreese, arXiv:cond-mat/0004497) and was half of it in CuCl (whose measured phonon we took from memory), and holes, edges of d or f bands and compounds of Pb, Bi or Po weren't tested."}, "notes": ["Masses are in electron masses, at the polar phonons' energy from each band edge, and α is the Fröhlich coupling. The model leaves out short-range forces, which can trap a carrier whatever its α.", "Here k is in the reciprocal vectors of the cell that is given.", "The remaining notes are on the crystal's structure and ground state.", "The gap in r²SCAN is typically 20 to 30% too narrow, by our tests."], "structure": {"cell": {"a": 15.134, "b": 3.825, "c": 9.522, "beta": 99.54}, "sites": [["Y", "4i", 0.0524, 0, 0.2625], ["Y", "4i", 0.1967, 0, 0.672], ["Y", "4i", 0.3895, 0, 0.0555], ["O", "4i", 0.4599, 0, 0.8613], ["N", "4i", 0.0951, 0, 0.8055], ["S", "4i", 0.2152, 0, 0.1519], ["S", "4i", 0.3648, 0, 0.5302]], "relaxed_in": "r²SCAN", "starting_structure": "a calculated one, made by putting other elements into a structure from the Materials Project or the Crystallography Open Database and relaxing it with the learned potential PET-OMat"}, "values": {"electron_frohlich_coupling": 2.18, "electron_polaron_binding_meV": 117, "electron_polaron_mass_m_e": 1.9, "hole_frohlich_coupling": 2.22, "hole_polaron_binding_meV": 121, "hole_polaron_mass_m_e": 2.2, "mean_longitudinal_polar_phonon_meV": 53}, "ground_state": {"method": "r²SCAN", "program": "dft", "energy_above_hull_meV_per_atom": 7, "magnetic_order": "none"}, "notes_on_the_results": {"notes": ["ε∞ is 5.46 and ε₀ is 14.0, and 1/ε∞ − 1/ε₀, as a mean over directions, is 0.112. The longitudinal polar modes that screen most lie between 32 and 82 meV.", "Electrons, at the zone-boundary point k = (1, 0, 0): the conductivity mass is 1.1, and α uses ⟨√m⟩² = 1.4. Summed over the polar modes, α is 2.18, and with a mean phonon of 52 meV the length √(ħ/2mω) is 7.2 Å. The polaron is bound by 117 meV, and its mass is 1.9. With the band's anisotropy, the coupling adds to the polaron's mass, to first order, as α = 2.86 would in a round band. By direction and band, the masses run from about 0.48 to 5.4 or more, so one mass stands for them only roughly.", "Holes, at the zone-boundary point k = (0, 0, 0.5): the conductivity mass is 1.2, and α uses ⟨√m⟩² = 1.5. Summed over the polar modes, α is 2.22, and with a mean phonon of 53 meV the length √(ħ/2mω) is 6.9 Å. The polaron is bound by 121 meV, and its mass is 2.2. With the band's anisotropy, the coupling adds to the polaron's mass, to first order, as α = 3.09 would in a round band. By direction and band, the masses run from about 0.53 to 9.4 or more, so one mass stands for them only roughly.", "Each band within 0.12 eV of an edge is calculated out to 0.4 Å⁻¹ from it, and interpolated smoothly between the calculated directions. The conductivity mass is from the carriers' mean squared speed in those bands, by Boltzmann's weights. Their kT is set to two fifths of the phonons' energy, so that a parabolic band's current would be carried at that energy.", "For the coupling and the range of masses, a band is taken as a parabola in each direction, which understates α and the polaron's mass where it flattens further out. Where it doesn't reach the phonons' energy, the parabola is fitted where it comes nearest to that, and is rough. In the coupling, a split-off band counts by its Boltzmann factor at 300 K, or is left out if it's over 0.04 eV away and flat in some direction. A polaron's mass is the conductivity mass times the factor that Feynman's whole solution gives for the ellipsoid that best fits its band."]}, "run_times": {"this_property": ["r²SCAN DFPT Γ-point phonons, permittivity and Born charges with their ground state (14 atoms, 60 k-points, further k-points of its own for the field's response): 60 s on 16 vCPUs (AMD EPYC).", "r²SCAN single point with band energies, 2 runs (14 atoms, 36 k-points, bands at 105 k-points): 12 to 13 s each on 16 vCPUs (Intel Xeon).", "r²SCAN single point with band energies (14 atoms, 36 k-points, bands at 169 k-points): 32 s on 4 vCPUs (Intel Xeon).", "Together these used 25 vCPU-minutes."]}}